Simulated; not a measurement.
{"formula": "Ca2HfNbAs4", "space_group": "P2/m", "property": "orbital make-up of the electronic states", "method": {"name": "r²SCAN, with Löwdin's projections of the states", "program": "our DFT code", "known_error": "In our tests on 61 crystals, our DFT code and VASP agreed within 0.05 eV on a centre and 1 point on a share nine times in ten, but another choice of orbitals often changes a share by 10 to 60% of itself, and typically moves a centre by 0.1 eV, or by 0.3 for an early metal's d and 0.7 for a metal's p."}, "notes": ["Our DFT code projects the states on free atoms' orbitals, made orthogonal by Löwdin's method, and our own script averages over energy, so counts and shares are approximate.", "A shell's centre is the mean energy of the middle 80% of its filled states, over all its element's atoms, and its marks are the means around their 10% and 90% points. Its count includes its share of the bonds, so a formally empty shell has one too.", "Energies are from the Fermi level, and states are counted down to −17 eV. A shell may have gaps between its marks, so its centre is a mean and needn't be a level. Weight in a distant band can pull a mark far out, and the centre too.", "Densities of states are of both spins, and are converged to about 5%, except beside narrow peaks and in dips. Those at the Fermi level are averaged over about 0.1 eV, so beside a steep edge they take in its tail.", "The rest of the states lies in shells that aren't named, such as most elements' outer s, or in no orbital, as between the atoms. Most metals' empty p shells aren't projected on, so their neighbours' counts and shares take in part of that weight.", "The empty d shell of Ca is projected on for the shares, and not for the counts.", "The d shell of Ca is wide enough to take in part of the neighbours' states, so its weight at the Fermi level can be too high.", "These states are calculated without spin–orbit coupling, which would split Hf 5d."], "structure": {"cell": {"a": 6.703, "b": 3.857, "c": 7.147, "beta": 108.06}, "sites": [["Ca", "1a", 0, 0, 0], ["Ca", "1e", 0.5, 0.5, 0], ["Hf", "1f", 0, 0.5, 0.5], ["Nb", "1g", 0.5, 0, 0.5], ["As", "2m", 0.2451, 0, 0.7236], ["As", "2n", 0.2632, 0.5, 0.2782]], "relaxed_in": "r²SCAN", "starting_structure": "a calculated one from the Alexandria database"}, "values": {"filled_shells": {"Hf 5d": {"electrons_per_atom": 2.9, "centre_eV": null, "lower_mark_eV": null, "upper_mark_eV": -1.3}, "Nb 4d": {"electrons_per_atom": 4.0, "centre_eV": -2.97, "lower_mark_eV": null, "upper_mark_eV": -0.5}, "As 4s": {"electrons_per_atom": 1.6, "centre_eV": -11.02, "lower_mark_eV": -11.7, "upper_mark_eV": -9.1}, "As 4p": {"electrons_per_atom": 4.2, "centre_eV": -2.95, "lower_mark_eV": -4.6, "upper_mark_eV": -1.4}}, "states_at_the_fermi_level_per_eV_per_atom": 0.38, "mean_states_per_eV_per_atom_in_ranges_from_the_fermi_level": {"−1.5 to 0 eV": 0.28, "−0.3 to 0 eV": 0.3, "0 to 0.3 eV": 0.51, "0 to 1.5 eV": 0.45}, "shares_at_the_fermi_level_percent": {"Nb 4d": 51, "As 4p": 22, "Hf 5d": 13, "Ca 3d": 8, "As 4s": 1, "the rest": 5}, "states_at_the_fermi_level_per_eV_per_atom_of_its_element": {"Ca 3d": 0.12, "Hf 5d": 0.41, "Nb 4d": 1.55, "As 4s": 0.006, "As 4p": 0.17}}, "ground_state": {"method": "r²SCAN", "program": "our DFT code", "energy_above_hull_meV_per_atom": 57, "magnetic_order": "none"}, "notes_on_the_results": {"notes": ["Part of Hf 5d lies far down, among the s bands, which pull its lower mark down to −9.3 eV, and can pull its centre too, which comes out at −3.45 eV, so neither is given as a value.", "Part of Nb 4d lies far down, among the s bands, which pull its lower mark down to −7.2 eV, so that isn't given as a value.", "Within 1.5 eV of the Fermi level the density of states, per eV and atom and averaged over about 0.1 eV, is highest (0.90) at +1.05 eV. It stays above half of that from +0.83 to +1.18 eV. Within 1.5 eV of the Fermi level it is lowest (0.14) at +1.35 eV."]}, "run_times": {"this_property": ["Our DFT code, r²SCAN single point with density of states, 2 runs (8 atoms, 324 k-points, 1,870-point k-mesh for the density of states): 36 to 40 s each on 16 vCPUs.", "Of these, the runs added for the analysis of the shells (methods run: r²SCAN) used 9.6 vCPU-minutes.", "Of these, the runs added for the analysis of the Fermi level (methods run: r²SCAN) used 11 vCPU-minutes.", "A calculation may also rest on runs that weren't added for it."]}}